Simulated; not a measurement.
{"defect": "Si in place of N", "passivant": "H", "place": "4.1 Å into the Al₀.₂₅Ga₀.₇₅N from interface 1, the Ga face, (0001), of Al₀.₂₅Ga₀.₇₅N under Al₂O₃", "stack": "Al₂O₃ on Al₀.₂₅Ga₀.₇₅N(0001)", "series": ["H beside an impurity on one N site of Al₀.₂₅Ga₀.₇₅N (at N92) in a stack of Al₂O₃ on Al₀.₂₅Ga₀.₇₅N(0001), by the impurity"], "model": "The clean cell has 285 atoms and is 11.5 × 11.5 Å in the plane. It repeats 13 Å of Al₀.₂₅Ga₀.₇₅N and 11 Å of amorphous Al₂O₃, with no vacuum. The cell is a periodic stack of 13 Å of Al₀.₂₅Ga₀.₇₅N(0001), at GaN's r²SCAN lattice in the plane, and 11 Å of amorphous Al₂O₃, of about 3.2 g/cm³. The alloy's Al atoms lie at random, while its band edges are those of an ordered crystal. The channel's two faces have 12 N–Al, 10 Ga–O, 4 Al–O, 3 N–H and 1 Ga–H bonds. The film has just enough oxygen to close every shell. The learned potentials NEP89 and PET-MAD melted the film and cooled it over about 110 ps, with restraints that kept the faces' chosen bonds, the layers and a small dipole, and hindered its crystallising. It was chosen from several such quenches for a clean gap and a weak field in the channel, in r²SCAN, as Al₂O₃ on GaN(0001), whose elements were then changed. r²SCAN made and undid 24 defects in it, to let it settle, and relaxed its atoms and its period. A real interface has many local structures, and this is only one model. The disorder of so small a cell leaves a built-in field of about 0.6 V/nm in the film, in HSE06, which shifts its levels with depth. The Al₂O₃ has partly ordered, following the crystal, with its O in five planes, so it is no true glass, though its band edges are taken as the glass's.", "method": "Plane-wave PAW DFT in our DFT code, with waves that fade out about a cutoff of 510 eV and end at 561, the one k-point (¼, ¼, ¼) and 0.01 eV of Gaussian smearing. The meta-GGA r²SCAN and the screened hybrid HSE06 each relaxed all the atoms, at a fixed lattice. The learned potential PET-MAD, which knows no charge, relaxed 52 starts of the bare defect and 78 with the passivant, and proposed their forms. Rough neutral single points, and then the relaxed states' orbitals, suggested which charges could be stable with the Fermi level between about -0.2 and 4.0 eV on HSE06's scale below. No charge past ±4 was tried, nor past ±2 in a cell that differs from the clean one only by an O atom or an added H. This case is an exception, as its search went on to +6. r²SCAN relaxed the likeliest forms, and any that were built by rule, with the charge +5, +4, +3, +2, +1, 0 or −1 when bare and +6, +5, +4, +3, +2, +1, 0, −1 or −2 with the passivant. In each charge that the bare defect or the passivated one held, it also relaxed any new form among the lowest two that another learned potential found from those forms and 32 or more distortions. For the bare and the passivated defect that search had two rounds, whose starts and forms are counted together, repeats included. The second had more and other distortions, and handed up to twice as many forms to r²SCAN. In the end, in the model of the images, one Gaussian and its dipole were replaced, unless that gave a lower energy, by three Gaussian charges of either sign, at the defect's centre and 4 Å above and below it, which add up to its own and are fitted to the far atoms' potential. The forms were then ranked again. HSE06 relaxed the lowest of them, and further starts. Each charge's lowest state was then solved again with a free spin and a search for lower electronic states. A charge counts only if it stays at the defect, and its periodic images are removed by this study's own solution of Komsa and Pasquarello's model for layered dielectrics. The single points are only of the charges that HSE06 holds. So small a cell can't show a shallow level. A layer's band edges are calculated apart, in the same functional on a k-mesh, and lined up by the potential at its inner atoms. They are the bulk material's, and lack a thin layer's confinement, though a monolayer's are those of the lone sheet. A crystal's have r²SCAN's shift from spin–orbit coupling, which nothing else has, and a glass's lie in the tails of its bands. No energy has vibrations or temperature.", "known_errors": "Against 10 measured activation energies of H₂'s reaction with dangling bonds and of the H's loss, with zero-point terms, HSE06 was 0.35 eV off on average (16% of their size). That missed our marks, but beat predicting no change between like cases. The others' mean misses were: HISS 0.36 eV (17%), r²SCAN 0.39 eV (18%). At the Si and Ge of a channel, its barriers counted from H₂ in the gas were on average 0.33 eV too low (21%), and its energies to free an H atom 0.48 eV too high (18%). Some of the measured barriers count from H₂ dissolved in the oxide, which could move that first error by 0.1 eV (6%) either way. Those are all in Si, SiGe, SiC or SiO₂, and no other material's, passivant's or step's energy was checked. r²SCAN's anharmonic X–H stretches were on average 2.6% from 12 measured ones, some of them on free surfaces. That failed our check, as it did no better between like cases than predicting no change. Against 10 measured levels of dangling bonds at Si and SiC under SiO₂, HSE06 was 0.58 eV off on average (28% of the gap). That failed our check, as it did no better between like cases than predicting no change. On Si its +1/0 levels were on average 0.31 eV too low (28%), and its 0/−1 levels 0.13 eV too high (12%). On SiC those of a C adatom over a second-layer C, which may not be the measured centre, were 2.01 eV too high (62%). On the hollow site, which was tried afterwards, its +1/0 level was 0.43 eV too low (13%), and its 0/−1 level 0.92 eV too high (28%). Against 46 measured levels of main-group defects in bulk crystals, placed in the middle of such stacks' channels, HSE06 gave a value for 43, and was 0.13 eV off on average (7% of the gap). That missed our marks, but beat predicting no change between like cases. Against 24 measured levels of transition metals placed likewise, HSE06 was 0.18 eV off on average (13% of the gap). That passed our check. Against 9 measured levels in insulators, which are less surely assigned, HSE06 gave a value for 7, and was 0.54 eV off on average (8% of the insulator's calculated gap), mostly too low. That missed our marks, but beat predicting no change between like cases. Against 36 measured valence offsets at insulators, HSE06 was 0.73 eV off on average (36% of their size), mostly too low. That missed our marks, but beat predicting no change between like cases. HSE06's isotropic hyperfine couplings were a median of 22% from 9 measured ones. That missed our marks, but beat predicting no change between like cases. This stack's HSE06 barrier for holes from Al₀.₂₅Ga₀.₇₅N into amorphous Al₂O₃, at its (0001) face, is 0.77 eV (77%) under the median of 2 laboratories' measurements. This stack's HSE06 barrier for electrons from Al₀.₂₅Ga₀.₇₅N into amorphous Al₂O₃, at its (0001) face, is 0.64 eV (30%) under one laboratory's measurement. A 4×4 k-mesh moved r²SCAN's formation energies of seven defects by up to 0.03 eV (about 1%) in a stack on Si that is 12 Å wide, and a Si vacancy's by 0.18 eV (about 5%) in one of 11 Å. The search for forms had one round unless the method says two, and it can miss a lower one, above all in a glass. After one round, a harder search put some charge over 0.1 eV lower in r²SCAN in 18 of 70 random defects, by 0.55 eV on average (19% of those formation energies) and up to 1.3. After two, a third round did so in 8 of 50 others, by 0.47 eV on average (23% of those formation energies) and up to 1.0. A state with fewer than two unpaired electrons had our DFT code's light search for lower electronic states, and its standard one lowered none of 180 such states. In 139 defects, VASP's r²SCAN levels on the same structures differed by 0.02 eV on average (0.8% of the first layer's HSE06 gap). In 73 cases drawn at random, a wider search from another seed found a passivated form over 0.1 eV lower in r²SCAN for 21, by up to 3.44 eV (74% of its binding energy). In 69 cases, VASP's r²SCAN binding energy on the same structures differed by 0.03 eV on average (0.5%).", "notes": ["In HSE06's charge +5, +4, +3, +2 and −2 the passivant isn't bonded to Si286, as it is in the rest. A level between the two sorts moves the passivant, which may have a barrier.", "The lone interstitial: In HSE06's charge +1 it brings the new bonds Ga46–H286 and N61–H286. In HSE06's charge −1 it brings the new bonds Al47–H286, Ga48–H286 and Ga52–H286.", "Bare: In HSE06 these atoms have left their sites in the clean stack, by up to 2.4 Å: in charge +4, +3, +2 and +1, Si286 and Ga107. The energies and levels of such a charge include that rearrangement.", "Bare: In charge 0 the atoms ended in different forms in HSE06 and r²SCAN, so part of their difference is one of structure.", "With the passivant: In HSE06 these atoms have left their sites in the clean stack, by up to 2.4 Å: in charge +5, +4, +3 and +2, Si286 and Ga107. The energies and levels of such a charge include that rearrangement.", "With the passivant: In charge +5 it lies 5.4 Å into the Al₀.₂₅Ga₀.₇₅N from interface 1, the Ga face, (0001), of Al₀.₂₅Ga₀.₇₅N under Al₂O₃.", "With the passivant: In charge +4 it lies 5.5 Å into the Al₀.₂₅Ga₀.₇₅N from interface 1, the Ga face, (0001), of Al₀.₂₅Ga₀.₇₅N under Al₂O₃.", "With the passivant: In charge +3 it lies 5.4 Å into the Al₀.₂₅Ga₀.₇₅N from interface 1, the Ga face, (0001), of Al₀.₂₅Ga₀.₇₅N under Al₂O₃.", "With the passivant: In charge +2 it lies 5.3 Å into the Al₀.₂₅Ga₀.₇₅N from interface 1, the Ga face, (0001), of Al₀.₂₅Ga₀.₇₅N under Al₂O₃.", "With the passivant: At a level outside the gap of Al₀.₂₅Ga₀.₇₅N, one of the two charges would in time give its carrier to those bands. It stays at the defect here, since this thin cell's gap is wider or its own atoms hold it."], "conventions": "Edges, levels and orbitals count from each functional's own valence edge of Al₀.₂₅Ga₀.₇₅N, where that layer comes nearest to the bare defect, though a lone interstitial inside that layer counts from the edge at its own place. A built-in field makes that edge vary with depth, which moves any energy that changes the charge. A binding energy is what it takes to remove the passivant, and a reaction energy is negative where passivation gives energy off. An energy at an edge or at mid-gap has the Fermi level there in Al₀.₂₅Ga₀.₇₅N, and each defect in its lowest held charge. Atoms keep their numbers in the clean stack, added ones follow those, and z runs across the layers. Each near atom is at its periodic image nearest the defect, so a bond may cross the cell's edge. An IAO charge is an atom's charge in our DFT code's intrinsic atomic orbitals.", "band_edges_eV": {"HSE06": {"Al₀.₂₅Ga₀.₇₅N": {"valence": 0.0, "conduction": 3.71}, "amorphous Al₂O₃": {"valence": -0.21, "conduction": 5.23}}, "HISS": {"Al₀.₂₅Ga₀.₇₅N": {"valence": 0.0, "conduction": 4.6}, "amorphous Al₂O₃": {"valence": -0.44, "conduction": 6.07}}, "TASK": {"Al₀.₂₅Ga₀.₇₅N": {"valence": 0.0, "conduction": 3.67}, "amorphous Al₂O₃": {"valence": -0.05, "conduction": 6.07}}, "r²SCAN": {"Al₀.₂₅Ga₀.₇₅N": {"valence": 0.0, "conduction": 2.89}, "amorphous Al₂O₃": {"valence": 0.04, "conduction": 4.41}}, "G₀W₀ from HSE06, in the bulk crystal, on HSE06's scale, with no like correction to the defect's levels": {"known_error": "G₀W₀'s edges aren't shown to be better than the hybrids'. It has no vertex terms or vibrations, its gap of Si is 1.41 eV, or 26% over the 1.12 measured at room temperature, and a start from r²SCAN made seven crystals' gaps 6 to 15% narrower.", "Al₀.₂₅Ga₀.₇₅N": {"valence": -0.83, "conduction": 3.65}}}, "binding_energy_eV": {"against a free H atom": {"with both in charge +4": {"HSE06": 1.75, "HISS": 1.86, "r²SCAN": 1.73}, "with both in charge +3": {"HSE06": 1.49, "HISS": 1.65, "r²SCAN": 1.52}, "with both in charge +2": {"HSE06": 1.57, "HISS": 1.62, "r²SCAN": 1.53}, "with both in charge +1": {"HSE06": 1.66, "HISS": 1.63, "r²SCAN": 1.66}, "with both in charge 0": {"HSE06": 2.56, "HISS": 2.59, "r²SCAN": 2.52}, "with both in charge −1": {"HSE06": 0.39, "HISS": 0.28, "r²SCAN": 0.53}, "at the valence edge": {"HSE06": 2.39, "HISS": 2.9, "r²SCAN": 1.8}, "at mid-gap": {"HSE06": 2.2, "HISS": 2.23, "r²SCAN": 2.26}, "at the conduction edge": {"HSE06": 1.02, "HISS": 0.77, "r²SCAN": 1.38}}, "against interstitial H, as found at one place 5.0 Å into the Al₀.₂₅Ga₀.₇₅N": {"at mid-gap, where HSE06 gives that the charge +1": {"HSE06": 1.01, "r²SCAN": 1.19}, "at the conduction edge, where HSE06 gives that the charge −1": {"HSE06": 0.06, "r²SCAN": 0.56}}}, "reaction_energy_at_mid-gap_eV": {"exchanging atoms with H₂ molecules": {"HSE06": 0.07, "HISS": 0.03, "r²SCAN": 0.07}}, "effect on the gap of Al₀.₂₅Ga₀.₇₅N": {"bare, it has a deep level in the gap, though the search didn't reach charge +5, which may be lower; with the passivant, it has a deep level in the gap, though the search didn't reach charge +6, which may be lower": ["HSE06", "HISS", "TASK", "r²SCAN"]}, "lowest_held_charges_as_the_Fermi_level_rises_through_that_gap": {"bare": {"HSE06": ["+4", "+3", "+2", "+1", "−1"], "HISS": ["+4", "+3", "+2", "+1", "−1"], "TASK": ["+4", "+3", "+2", "+1", "−1"], "r²SCAN": ["+4", "+3", "+2", "+1", "0", "−1"]}, "passivated": {"HSE06": ["+5", "+4", "+2", "0"], "HISS": ["+5", "+4", "+3", "+2", "0", "−2"], "TASK": ["+5", "+4", "+2", "0"], "r²SCAN": ["+5", "+4", "+3", "+2", "0"]}}, "charge_transition_levels_eV": {"bare": {"+4/+3": {"HSE06": 0.78, "HISS": 1.16, "TASK": 0.33, "r²SCAN": 0.16}, "+3/+2": {"HSE06": 1.03, "HISS": 1.35, "TASK": 0.59, "r²SCAN": 0.39}, "+2/+1": {"HSE06": 1.58, "HISS": 1.88, "TASK": 1.13, "r²SCAN": 1.0}, "+1/0, which are never the lowest together in HSE06": {"HSE06": 2.22, "HISS": 2.66, "TASK": 2.12, "r²SCAN": 1.7}, "+1/−1": {"HSE06": 2.2, "HISS": 2.62, "TASK": 1.95, "r²SCAN": 1.73}, "0/−1, which are never the lowest together in HSE06": {"HSE06": 2.17, "HISS": 2.59, "TASK": 1.78, "r²SCAN": 1.75}}, "passivated": {"+5/+4": {"HSE06": 0.64, "HISS": 1.04, "TASK": 0.17, "r²SCAN": 0.07}, "+4/+3, which are never the lowest together in HSE06": {"HSE06": 1.04, "HISS": 1.37, "TASK": 0.58, "r²SCAN": 0.37}, "+4/+2": {"HSE06": 0.99, "HISS": 1.38, "TASK": 0.5, "r²SCAN": 0.38}, "+3/+2, which are never the lowest together in HSE06": {"HSE06": 0.94, "HISS": 1.38, "TASK": 0.43, "r²SCAN": 0.39}, "+2/+1, which are never the lowest together in HSE06": {"HSE06": 1.49, "HISS": 1.88, "TASK": 1.1, "r²SCAN": 0.86}, "+2/0": {"HSE06": 1.4, "HISS": 1.79, "TASK": 0.99, "r²SCAN": 0.85}, "+1/0, which are never the lowest together in HSE06": {"HSE06": 1.32, "HISS": 1.7, "TASK": 0.88, "r²SCAN": 0.84}, "0/−1, which are never the lowest together in HSE06": {"HSE06": 4.35, "HISS": 4.9, "TASK": 4.17, "r²SCAN": 3.74}, "0/−2": {"HSE06": 3.99, "HISS": 4.5, "TASK": 3.7, "r²SCAN": 3.42}, "−1/−2, which are never the lowest together in HSE06": {"HSE06": 3.62, "HISS": 4.11, "TASK": 3.23, "r²SCAN": 3.1}}}, "agreement_of_the_functionals": {"spread_of_the_binding_energy_at_mid-gap": "0.06 eV, or 3% of HSE06's binding energy", "all_give_the_reaction_with_the_elements_one_sign": true}, "bare_at_mid-gap_in_HSE06": [{"charge": "+1", "net_spin_moment_mu_B": 2, "atoms": [{"atom": "Si286", "bonds_angstrom": {"N98": 1.789, "N95": 1.798, "N122": 1.812, "Ga107": 2.194}, "bond_angles_degrees": [104.0, 105.2, 105.4, 111.5, 114.7, 114.8], "iao_charge": 1.11}, {"atom": "Ga107", "bonds_angstrom": {"Si286": 2.194, "Ga77": 2.318, "Al108": 2.327, "Al106": 2.346}, "bond_angles_degrees": [105.3, 108.0, 109.9, 110.5, 110.8, 112.1], "iao_charge": -0.47, "iao_charge_in_the_clean_stack": 0.85}, {"atom": "N95", "bonds_angstrom": {"Si286": 1.798, "Ga111": 1.952, "Ga112": 2.007, "Ga80": 2.032}, "bond_angles_degrees": [102.7, 108.0, 109.3, 110.0, 113.4, 113.5], "iao_charge": -0.88, "iao_charge_in_the_clean_stack": -0.85}, {"atom": "N98", "bonds_angstrom": {"Si286": 1.789, "Al114": 1.894, "Al83": 1.978, "Ga110": 2.039}, "bond_angles_degrees": [105.9, 108.1, 108.2, 109.9, 111.3, 113.3], "iao_charge": -0.98, "iao_charge_in_the_clean_stack": -0.96}, {"atom": "N122", "bonds_angstrom": {"Si286": 1.812, "Al143": 1.926, "Ga140": 1.961, "Ga137": 2.051}, "bond_angles_degrees": [104.8, 106.7, 110.2, 110.5, 111.2, 113.2], "iao_charge": -0.93, "iao_charge_in_the_clean_stack": -0.91}], "new_bonds_angstrom": {"Ga77–Ga107": 2.32, "N95–Si286": 1.8, "N98–Si286": 1.79, "Al106–Ga107": 2.35, "Ga107–Al108": 2.33, "Ga107–Si286": 2.19, "N122–Si286": 1.81}, "broken_bonds_angstrom": {"N95–Ga107": 3.15, "N98–Ga107": 3.17, "Ga107–N122": 3.2}, "largest_move_of_a_host_atom_angstrom": {"within 5 Å": 1.9, "beyond": 0.13}, "hirshfeld_spins": {"Ga107": 0.68, "Al106": 0.18, "Al108": 0.17, "Ga77": 0.17}, "hyperfine_couplings_MHz": [{"atom": "Ga107", "isotope": "Ga-69", "isotropic": -71.2, "principal_values": [-231.2, -3.5, 21.1]}, {"atom": "Ga77", "isotope": "Ga-69", "isotropic": 148.0, "principal_values": [116.0, 117.6, 210.4]}, {"atom": "Al108", "isotope": "Al-27", "isotropic": 82.8, "principal_values": [70.8, 71.0, 106.7]}, {"atom": "Al106", "isotope": "Al-27", "isotropic": 77.5, "principal_values": [64.8, 64.9, 102.7]}], "localised_orbitals": [{"eV": 0.71, "spin": "up", "filling": 1.0, "share_on_the_near_atoms": 0.68, "largest_shares": {"Ga107": 0.28, "Si286": 0.18, "N98": 0.06, "N95": 0.06}}, {"eV": 0.98, "spin": "up", "filling": 1.0, "share_on_the_near_atoms": 0.45, "largest_shares": {"Ga107": 0.31, "Ga77": 0.12, "Al106": 0.09, "N62": 0.07}}, {"eV": 1.07, "spin": "down", "filling": 1.0, "share_on_the_near_atoms": 0.66, "largest_shares": {"Ga107": 0.29, "Si286": 0.18, "N122": 0.06, "N98": 0.05}}, {"eV": 1.18, "spin": "up", "filling": 1.0, "share_on_the_near_atoms": 0.43, "largest_shares": {"Ga107": 0.34, "Al108": 0.13, "N91": 0.05, "Al106": 0.05}}, {"eV": 2.65, "spin": "down", "filling": 0.0, "share_on_the_near_atoms": 0.46, "largest_shares": {"Ga107": 0.31, "Ga77": 0.14, "Al106": 0.08, "N62": 0.07}}, {"eV": 3.01, "spin": "down", "filling": 0.0, "share_on_the_near_atoms": 0.45, "largest_shares": {"Ga107": 0.33, "Al108": 0.13, "Al106": 0.09, "N91": 0.05}}], "included_correction_for_periodic_images_eV": 0.11}], "passivated_in_HSE06": [{"charge": "+5", "net_spin_moment_mu_B": 1, "atoms": [{"atom": "Si286", "bonds_angstrom": {"N98": 1.757, "N95": 1.762, "N122": 1.77, "Ga107": 2.533}, "bond_angles_degrees": [93.8, 109.5, 111.7, 112.5, 112.8, 114.9], "iao_charge": 1.22}, {"atom": "H287", "bonds_angstrom": {"N62": 1.022}, "iao_charge": 0.28}, {"atom": "Ga107", "bonds_angstrom": {"N61": 2.041, "Al106": 2.499, "Si286": 2.533, "Al108": 2.761}, "bond_angles_degrees": [84.7, 97.5, 98.2, 105.5, 126.6, 137.8], "iao_charge": 0.27, "iao_charge_in_the_clean_stack": 0.85}, {"atom": "N2", "bonds_angstrom": {"Ga17": 1.884, "Al20": 1.925, "Al47": 1.941, "Ga23": 1.982}, "bond_angles_degrees": [84.0, 84.8, 92.8, 117.9, 120.3, 121.1], "iao_charge": -0.96, "iao_charge_in_the_clean_stack": -0.94}, {"atom": "Al188", "bonds_angstrom": {"O249": 1.767, "O254": 1.784, "O243": 1.79, "O221": 1.83}, "bond_angles_degrees": [88.5, 90.9, 94.1, 109.8, 118.9, 131.1], "iao_charge": 1.31, "iao_charge_in_the_clean_stack": 1.25}, {"atom": "Ga17", "bonds_angstrom": {"N3": 1.865, "N2": 1.884, "N1": 1.915}, "bond_angles_degrees": [117.9, 117.9, 122.7], "iao_charge": 0.93, "iao_charge_in_the_clean_stack": 0.85}, {"atom": "N32", "bonds_angstrom": {"Al47": 1.892, "Ga46": 1.919, "Ga77": 1.988, "Ga48": 2.025}, "bond_angles_degrees": [82.2, 88.8, 101.4, 117.1, 120.8, 122.1], "iao_charge": -0.91, "iao_charge_in_the_clean_stack": -0.9}, {"atom": "Ga46", "bonds_angstrom": {"N43": 1.861, "N31": 1.87, "N32": 1.919}, "bond_angles_degrees": [116.1, 117.6, 120.4], "iao_charge": 0.9, "iao_charge_in_the_clean_stack": 0.85}], "new_bonds_angstrom": {"N2–Al47": 1.94, "N32–Ga77": 1.99, "N61–Ga107": 2.04, "N62–H287": 1.02, "N95–Si286": 1.76, "N98–Si286": 1.76, "Al106–Ga107": 2.5, "Ga107–Al108": 2.76, "Ga107–Si286": 2.53, "N122–Si286": 1.77}, "broken_bonds_angstrom": {"N2–Al188": 2.79, "Ga17–N32": 2.54, "Ga46–N61": 2.61, "Al47–N62": 2.93, "N95–Ga107": 3.58, "N98–Ga107": 3.18, "Ga107–N122": 3.54}, "largest_move_of_a_host_atom_angstrom": {"within 5 Å": 2.37, "beyond": 0.34}, "hirshfeld_spins": {"Ga107": 0.31, "Si286": 0.17, "Al108": 0.09, "N98": 0.07}, "hyperfine_couplings_MHz": [{"atom": "Si286", "isotope": "Si-29", "isotropic": -211.1, "principal_values": [-258.4, -188.0, -187.0]}, {"atom": "Ga107", "isotope": "Ga-69", "isotropic": -1.9, "principal_values": [-121.8, -117.3, 233.4]}, {"atom": "Al108", "isotope": "Al-27", "isotropic": 45.3, "principal_values": [36.4, 37.0, 62.4]}, {"atom": "N98", "isotope": "N-14", "isotropic": 18.0, "principal_values": [14.4, 14.5, 25.2]}], "localised_orbitals": [{"eV": -0.24, "spin": "up", "filling": 1.0, "share_on_the_near_atoms": 0.59, "largest_shares": {"Ga107": 0.3, "Si286": 0.14, "Al108": 0.08, "N98": 0.07}}, {"eV": 1.28, "spin": "down", "filling": 0.0, "share_on_the_near_atoms": 0.6, "largest_shares": {"Ga107": 0.3, "Si286": 0.16, "Al108": 0.08, "N98": 0.06}}, {"eV": 1.77, "spin": "up", "filling": 0.0, "share_on_the_near_atoms": 0.42, "largest_shares": {"Ga107": 0.31, "Al108": 0.09, "N91": 0.09, "Al106": 0.08}}, {"eV": 2.03, "spin": "down", "filling": 0.0, "share_on_the_near_atoms": 0.43, "largest_shares": {"Ga107": 0.3, "N91": 0.08, "Al108": 0.08, "Al106": 0.07}}], "included_correction_for_periodic_images_eV": 2.95}, {"charge": "+4", "net_spin_moment_mu_B": 0, "atoms": [{"atom": "Si286", "bonds_angstrom": {"N98": 1.764, "N95": 1.773, "N122": 1.808, "Ga107": 2.365}, "bond_angles_degrees": [101.5, 106.4, 109.5, 111.0, 111.1, 116.5], "iao_charge": 1.14}, {"atom": "H287", "bonds_angstrom": {"N62": 1.021}, "iao_charge": 0.27}, {"atom": "N2", "bonds_angstrom": {"Ga17": 1.902, "Al20": 1.92, "Al47": 1.95, "Ga23": 1.979}, "bond_angles_degrees": [83.8, 84.7, 88.8, 118.0, 119.3, 121.1], "iao_charge": -0.96, "iao_charge_in_the_clean_stack": -0.94}, {"atom": "Al188", "bonds_angstrom": {"O249": 1.772, "O254": 1.785, "O243": 1.789, "O221": 1.841}, "bond_angles_degrees": [87.9, 90.3, 93.6, 109.4, 119.8, 130.7], "iao_charge": 1.31, "iao_charge_in_the_clean_stack": 1.25}, {"atom": "Ga17", "bonds_angstrom": {"N3": 1.878, "N2": 1.902, "N1": 1.911}, "bond_angles_degrees": [116.6, 117.2, 120.1], "iao_charge": 0.92, "iao_charge_in_the_clean_stack": 0.85}, {"atom": "N32", "bonds_angstrom": {"Al47": 1.895, "Ga46": 1.985, "Ga48": 2.016, "Ga77": 2.03}, "bond_angles_degrees": [81.6, 82.3, 99.3, 115.1, 122.2, 122.4], "iao_charge": -0.91, "iao_charge_in_the_clean_stack": -0.9}, {"atom": "Al47", "bonds_angstrom": {"N38": 1.859, "N35": 1.86, "N32": 1.895, "N2": 1.95}, "bond_angles_degrees": [95.9, 98.2, 103.7, 115.4, 118.5, 118.5], "iao_charge": 1.07, "iao_charge_in_the_clean_stack": 1.07}, {"atom": "N62", "bonds_angstrom": {"H287": 1.021, "Al83": 1.914, "Ga77": 1.918, "Ga80": 1.959}, "bond_angles_degrees": [93.1, 97.4, 107.3, 114.4, 116.0, 121.9], "iao_charge": -0.84, "iao_charge_in_the_clean_stack": -0.96}], "new_bonds_angstrom": {"N2–Al47": 1.95, "N32–Ga77": 2.03, "N62–H287": 1.02, "Ga77–Ga107": 2.62, "N95–Si286": 1.77, "N98–Si286": 1.76, "Al106–Ga107": 2.42, "Ga107–Al108": 2.56, "Ga107–Si286": 2.37, "N122–Si286": 1.81}, "broken_bonds_angstrom": {"N2–Al188": 2.79, "Ga17–N32": 2.36, "Al47–N62": 2.89, "N95–Ga107": 3.4, "N98–Ga107": 3.22, "Ga107–N122": 3.36}, "largest_move_of_a_host_atom_angstrom": {"within 5 Å": 2.17, "beyond": 0.32}, "localised_orbitals": [{"eV": -0.1, "spin": "both", "filling": 1.0, "share_on_the_near_atoms": 0.6, "largest_shares": {"Ga107": 0.3, "Si286": 0.14, "Al108": 0.07, "N98": 0.06}}, {"eV": 1.74, "spin": "both", "filling": 0.0, "share_on_the_near_atoms": 0.48, "largest_shares": {"Ga107": 0.34, "Al106": 0.09, "N63": 0.06, "N91": 0.06}}, {"eV": 2.13, "spin": "both", "filling": 0.0, "share_on_the_near_atoms": 0.49, "largest_shares": {"Ga107": 0.31, "N61": 0.1, "Al108": 0.09, "Si286": 0.06}}], "included_correction_for_periodic_images_eV": 1.93}, {"charge": "+3", "net_spin_moment_mu_B": 1, "atoms": [{"atom": "Si286", "bonds_angstrom": {"N98": 1.776, "N95": 1.79, "N122": 1.8, "Ga107": 2.234}, "bond_angles_degrees": [102.8, 104.3, 105.5, 113.9, 114.2, 114.4], "iao_charge": 1.12}, {"atom": "H287", "bonds_angstrom": {"N62": 1.019}, "iao_charge": 0.26}, {"atom": "Ga107", "bonds_angstrom": {"Si286": 2.234, "Ga77": 2.408, "Al106": 2.409, "Al108": 2.457}, "bond_angles_degrees": [100.0, 104.5, 107.9, 112.4, 113.4, 117.0], "iao_charge": -0.17, "iao_charge_in_the_clean_stack": 0.85}, {"atom": "N2", "bonds_angstrom": {"Al20": 1.915, "Ga17": 1.961, "Ga23": 1.97, "Al47": 2.015}, "bond_angles_degrees": [82.3, 82.5, 83.1, 117.1, 117.6, 120.5], "iao_charge": -0.96, "iao_charge_in_the_clean_stack": -0.94}, {"atom": "Al188", "bonds_angstrom": {"O249": 1.788, "O254": 1.792, "O243": 1.793, "O221": 1.885}, "bond_angles_degrees": [85.3, 88.0, 90.6, 108.4, 120.4, 130.8], "iao_charge": 1.3, "iao_charge_in_the_clean_stack": 1.25}, {"atom": "Al47", "bonds_angstrom": {"N35": 1.861, "N38": 1.862, "N32": 1.871, "N2": 2.015}, "bond_angles_degrees": [95.5, 97.8, 99.2, 117.1, 117.2, 120.8], "iao_charge": 1.07, "iao_charge_in_the_clean_stack": 1.07}, {"atom": "N62", "bonds_angstrom": {"H287": 1.019, "Al83": 1.91, "Ga77": 1.956, "Ga80": 1.956}, "bond_angles_degrees": [93.9, 101.0, 113.1, 113.2, 113.5, 119.0], "iao_charge": -0.83, "iao_charge_in_the_clean_stack": -0.96}, {"atom": "N95", "bonds_angstrom": {"Si286": 1.79, "Ga111": 1.964, "Ga80": 2.002, "Ga112": 2.005}, "bond_angles_degrees": [101.6, 107.5, 107.6, 110.2, 114.6, 115.0], "iao_charge": -0.88, "iao_charge_in_the_clean_stack": -0.85}], "new_bonds_angstrom": {"N2–Al47": 2.01, "N62–H287": 1.02, "Ga77–Ga107": 2.41, "N95–Si286": 1.79, "N98–Si286": 1.78, "Al106–Ga107": 2.41, "Ga107–Al108": 2.46, "Ga107–Si286": 2.23, "N122–Si286": 1.8}, "broken_bonds_angstrom": {"N2–Al188": 2.62, "Al47–N62": 2.94, "N95–Ga107": 3.19, "N98–Ga107": 3.15, "Ga107–N122": 3.22}, "largest_move_of_a_host_atom_angstrom": {"within 5 Å": 1.9, "beyond": 0.24}, "hirshfeld_spins": {"Ga107": 0.34, "Ga77": 0.16, "Al106": 0.08, "N61": 0.06}, "hyperfine_couplings_MHz": [{"atom": "Ga107", "isotope": "Ga-69", "isotropic": 43.2, "principal_values": [-169.9, -61.3, 360.7]}, {"atom": "Ga77", "isotope": "Ga-69", "isotropic": 125.0, "principal_values": [58.8, 60.8, 255.3]}, {"atom": "Al106", "isotope": "Al-27", "isotropic": 42.6, "principal_values": [31.9, 32.2, 63.8]}, {"atom": "H287", "isotope": "H-1", "isotropic": 36.8, "principal_values": [33.6, 35.7, 41.1]}], "localised_orbitals": [{"eV": 0.02, "spin": "up", "filling": 1.0, "share_on_the_near_atoms": 0.66, "largest_shares": {"Ga107": 0.29, "Si286": 0.16, "N98": 0.06, "N95": 0.06}}, {"eV": 0.17, "spin": "down", "filling": 1.0, "share_on_the_near_atoms": 0.65, "largest_shares": {"Ga107": 0.29, "Si286": 0.16, "N98": 0.06, "Al108": 0.06}}, {"eV": 0.26, "spin": "up", "filling": 1.0, "share_on_the_near_atoms": 0.58, "largest_shares": {"Ga107": 0.33, "Ga77": 0.13, "N63": 0.06, "N61": 0.06}}, {"eV": 1.81, "spin": "down", "filling": 0.0, "share_on_the_near_atoms": 0.61, "largest_shares": {"Ga107": 0.33, "Ga77": 0.15, "Al106": 0.06, "N61": 0.05}}, {"eV": 1.85, "spin": "up", "filling": 0.0, "share_on_the_near_atoms": 0.45, "largest_shares": {"Ga107": 0.35, "Al108": 0.13, "N91": 0.07, "Al106": 0.06}}, {"eV": 2.05, "spin": "down", "filling": 0.0, "share_on_the_near_atoms": 0.45, "largest_shares": {"Ga107": 0.35, "Al108": 0.11, "Al106": 0.08, "N91": 0.08}}], "included_correction_for_periodic_images_eV": 1.09}, {"charge": "+2", "net_spin_moment_mu_B": 0, "atoms": [{"atom": "Si286", "bonds_angstrom": {"N98": 1.784, "N95": 1.792, "N122": 1.797, "Ga107": 2.187}, "bond_angles_degrees": [100.3, 102.3, 108.2, 113.3, 115.0, 115.5], "iao_charge": 1.13}, {"atom": "H287", "bonds_angstrom": {"N62": 1.033}, "iao_charge": 0.28}, {"atom": "N62", "bonds_angstrom": {"H287": 1.033, "Al83": 1.921, "Ga80": 1.965, "Al47": 1.979}, "bond_angles_degrees": [75.6, 84.5, 87.0, 112.7, 118.6, 123.2], "iao_charge": -0.9, "iao_charge_in_the_clean_stack": -0.96}, {"atom": "Ga77", "bonds_angstrom": {"N63": 1.891, "N61": 1.907, "Ga107": 2.227}, "bond_angles_degrees": [102.8, 109.9, 121.9], "iao_charge": 0.66, "iao_charge_in_the_clean_stack": 0.85}, {"atom": "N95", "bonds_angstrom": {"Si286": 1.792, "Ga111": 1.963, "Ga80": 1.999, "Ga112": 2.007}, "bond_angles_degrees": [101.2, 107.0, 108.3, 110.7, 114.0, 115.5], "iao_charge": -0.88, "iao_charge_in_the_clean_stack": -0.85}, {"atom": "Ga107", "bonds_angstrom": {"Si286": 2.187, "Ga77": 2.227, "Al106": 2.401, "Al108": 2.443}, "bond_angles_degrees": [93.5, 102.3, 107.8, 111.3, 112.3, 124.3], "iao_charge": -0.38, "iao_charge_in_the_clean_stack": 0.85}, {"atom": "N98", "bonds_angstrom": {"Si286": 1.784, "Al114": 1.893, "Al83": 1.945, "Ga110": 2.034}, "bond_angles_degrees": [104.8, 107.6, 107.7, 111.0, 111.1, 114.5], "iao_charge": -0.98, "iao_charge_in_the_clean_stack": -0.96}, {"atom": "N122", "bonds_angstrom": {"Si286": 1.797, "Al143": 1.934, "Ga140": 1.969, "Ga137": 2.072}, "bond_angles_degrees": [104.2, 106.7, 109.5, 110.4, 112.6, 113.5], "iao_charge": -0.93, "iao_charge_in_the_clean_stack": -0.91}], "new_bonds_angstrom": {"N62–H287": 1.03, "Ga77–Ga107": 2.23, "N95–Si286": 1.79, "N98–Si286": 1.78, "Al106–Ga107": 2.4, "Ga107–Al108": 2.44, "Ga107–Si286": 2.19, "N122–Si286": 1.8}, "broken_bonds_angstrom": {"N62–Ga77": 2.46, "N95–Ga107": 3.11, "N98–Ga107": 3.06, "Ga107–N122": 3.23}, "largest_move_of_a_host_atom_angstrom": {"within 5 Å": 1.82, "beyond": 0.14}, "localised_orbitals": [{"eV": 0.22, "spin": "both", "filling": 1.0, "share_on_the_near_atoms": 0.56, "largest_shares": {"Ga107": 0.25, "Si286": 0.14, "Ga77": 0.1, "N61": 0.07}}, {"eV": 0.4, "spin": "both", "filling": 1.0, "share_on_the_near_atoms": 0.43, "largest_shares": {"Ga107": 0.29, "Ga77": 0.09, "Al106": 0.08, "Al108": 0.07}}, {"eV": 2.32, "spin": "both", "filling": 0.0, "share_on_the_near_atoms": 0.41, "largest_shares": {"Ga107": 0.34, "Al108": 0.11, "Al106": 0.08, "N91": 0.08}}], "included_correction_for_periodic_images_eV": 0.44}, {"charge": "+1", "net_spin_moment_mu_B": 1, "atoms": [{"atom": "Si286", "bonds_angstrom": {"H287": 1.502, "Ga107": 2.24, "Ga77": 2.265}, "bond_angles_degrees": [118.0, 120.6, 121.3], "iao_charge": -0.01}, {"atom": "H287", "bonds_angstrom": {"Si286": 1.502, "Al106": 1.858}, "bond_angles_degrees": [93.8], "iao_charge": -0.04}], "new_bonds_angstrom": {"Ga77–Si286": 2.27, "Al106–H287": 1.86, "Ga107–Si286": 2.24, "Si286–H287": 1.5}, "largest_move_of_a_host_atom_angstrom": {"within 5 Å": 0.47, "beyond": 0.1}, "hirshfeld_spins": {"Si286": 0.4, "Al108": 0.11, "Al106": 0.07, "N91": 0.06}, "hyperfine_couplings_MHz": [{"atom": "Si286", "isotope": "Si-29", "isotropic": -53.1, "principal_values": [-198.1, 18.8, 20.0]}, {"atom": "Al108", "isotope": "Al-27", "isotropic": 45.8, "principal_values": [29.3, 29.8, 78.3]}, {"atom": "H287", "isotope": "H-1", "isotropic": -44.7, "principal_values": [-61.0, -42.1, -30.9]}, {"atom": "Al106", "isotope": "Al-27", "isotropic": 9.8, "principal_values": [0.0, 0.5, 29.0]}], "localised_orbitals": [{"eV": 0.02, "spin": "up", "filling": 1.0, "share_on_the_near_atoms": 0.74, "largest_shares": {"Si286": 0.3, "N91": 0.08, "Al108": 0.07, "N96": 0.06}}, {"eV": 0.23, "spin": "up", "filling": 1.0, "share_on_the_near_atoms": 0.71, "largest_shares": {"Si286": 0.28, "Ga107": 0.08, "Ga77": 0.08, "N61": 0.07}}, {"eV": 0.34, "spin": "down", "filling": 1.0, "share_on_the_near_atoms": 0.71, "largest_shares": {"Si286": 0.29, "Ga107": 0.09, "Ga77": 0.08, "N63": 0.07}}, {"eV": 1.72, "spin": "down", "filling": 0.0, "share_on_the_near_atoms": 0.83, "largest_shares": {"Si286": 0.36, "Al108": 0.09, "H287": 0.08, "N91": 0.06}}, {"eV": 4.41, "spin": "up", "filling": 0.0, "share_on_the_near_atoms": 0.73, "largest_shares": {"Si286": 0.19, "H287": 0.16, "Al106": 0.05, "Al108": 0.05}}, {"eV": 4.69, "spin": "down", "filling": 0.0, "share_on_the_near_atoms": 0.54, "largest_shares": {"Si286": 0.14, "H287": 0.11, "Al106": 0.03, "Ga107": 0.03}}], "included_correction_for_periodic_images_eV": 0.11}, {"charge": "0", "net_spin_moment_mu_B": 0, "atoms": [{"atom": "Si286", "bonds_angstrom": {"H287": 1.487, "Ga107": 2.22, "Ga77": 2.24}, "bond_angles_degrees": [116.0, 121.6, 122.4], "iao_charge": -0.29}, {"atom": "H287", "bonds_angstrom": {"Si286": 1.487, "Al106": 1.875}, "bond_angles_degrees": [87.3], "iao_charge": -0.02}], "new_bonds_angstrom": {"Ga77–Si286": 2.24, "Al106–H287": 1.88, "Ga107–Si286": 2.22, "Si286–H287": 1.49}, "largest_move_of_a_host_atom_angstrom": {"within 5 Å": 0.36, "beyond": 0.1}, "localised_orbitals": [{"eV": 0.85, "spin": "both", "filling": 1.0, "share_on_the_near_atoms": 0.72, "largest_shares": {"Si286": 0.29, "Ga107": 0.09, "Ga77": 0.08, "N63": 0.07}}, {"eV": 1.01, "spin": "both", "filling": 1.0, "share_on_the_near_atoms": 0.82, "largest_shares": {"Si286": 0.33, "Al108": 0.09, "Al106": 0.07, "H287": 0.06}}, {"eV": 5.01, "spin": "both", "filling": 0.0, "share_on_the_near_atoms": 0.72, "largest_shares": {"Si286": 0.17, "H287": 0.15, "Al106": 0.06, "Al108": 0.05}}], "included_correction_for_periodic_images_eV": 0.0, "near_atoms_angstrom": {"Si286": [0.44, -0.41, -0.43], "H287": [-0.44, 0.41, 0.43], "Al106": [-1.66, -1.01, 0.4], "Al108": [1.02, 1.69, 0.31], "Ga107": [1.91, -1.84, 0.44], "Ga77": [0.36, -0.33, -2.67], "N93": [-0.42, 2.74, -0.34], "N103": [-2.75, 0.33, -0.41], "N123": [1.01, 1.47, 2.2], "Ga137": [0.42, -0.35, 2.78], "N121": [-1.43, -0.93, 2.32], "Ga118": [-2.24, 2.14, 0.24], "N91": [-1.82, -2.7, -0.35], "N61": [-1.46, -0.86, -3.08], "N95": [3.55, -1.17, -0.4], "Ga138": [-0.45, 2.65, 2.67], "N98": [1.36, -3.51, -0.43], "N133": [-2.27, 2.11, 2.22], "N62": [1.73, -1.69, -3.09]}}, {"charge": "−1", "net_spin_moment_mu_B": 1, "atoms": [{"atom": "Si286", "bonds_angstrom": {"H287": 1.804, "Ga107": 2.215, "Ga77": 2.23, "Al108": 2.248, "Al106": 2.261}, "iao_charge": -0.4}, {"atom": "H287", "bonds_angstrom": {"Si286": 1.804, "Al106": 1.901}, "bond_angles_degrees": [75.2], "iao_charge": -0.14}], "new_bonds_angstrom": {"Ga77–Si286": 2.23, "Al106–Si286": 2.26, "Al106–H287": 1.9, "Ga107–Si286": 2.22, "Al108–Si286": 2.25, "Si286–H287": 1.8}, "largest_move_of_a_host_atom_angstrom": {"within 5 Å": 0.34, "beyond": 0.14}, "hirshfeld_spins": {"Si286": 0.22, "H287": 0.13, "Al106": 0.08, "Al108": 0.06}, "hyperfine_couplings_MHz": [{"atom": "H287", "isotope": "H-1", "isotropic": 354.4, "principal_values": [348.3, 350.7, 364.1]}, {"atom": "Ga77", "isotope": "Ga-69", "isotropic": 270.6, "principal_values": [255.1, 258.4, 298.3]}, {"atom": "Si286", "isotope": "Si-29", "isotropic": -165.8, "principal_values": [-226.0, -137.2, -134.3]}, {"atom": "Al108", "isotope": "Al-27", "isotropic": 80.6, "principal_values": [73.6, 74.1, 94.0]}], "localised_orbitals": [{"eV": 1.52, "spin": "down", "filling": 1.0, "share_on_the_near_atoms": 0.7, "largest_shares": {"Si286": 0.31, "Ga107": 0.11, "Ga77": 0.1, "N122": 0.07}}, {"eV": 1.53, "spin": "up", "filling": 1.0, "share_on_the_near_atoms": 0.86, "largest_shares": {"Si286": 0.34, "Al108": 0.09, "Al106": 0.07}}, {"eV": 1.8, "spin": "down", "filling": 1.0, "share_on_the_near_atoms": 0.88, "largest_shares": {"Si286": 0.36, "Al108": 0.11, "Al106": 0.09, "N91": 0.06}}, {"eV": 3.47, "spin": "up", "filling": 1.0, "share_on_the_near_atoms": 0.81, "largest_shares": {"Si286": 0.23, "H287": 0.2, "Ga77": 0.06, "Al106": 0.05}}, {"eV": 4.91, "spin": "down", "filling": 0.0, "share_on_the_near_atoms": 0.48, "largest_shares": {"Si286": 0.12, "H287": 0.12, "Al106": 0.04, "Ga77": 0.03}}], "included_correction_for_periodic_images_eV": 0.12}, {"charge": "−2", "net_spin_moment_mu_B": 0, "atoms": [{"atom": "Si286", "bonds_angstrom": {"Ga107": 2.181, "Ga77": 2.205, "Al108": 2.235, "Al106": 2.242}, "bond_angles_degrees": [106.1, 108.5, 108.7, 110.6, 111.4, 111.5], "iao_charge": -0.57}, {"atom": "H287", "bonds_angstrom": {"Ga118": 1.714}, "iao_charge": -0.25}, {"atom": "Al196", "bonds_angstrom": {"O181": 1.773, "O153": 1.814, "O152": 1.819, "O163": 1.85}, "bond_angles_degrees": [96.4, 105.2, 107.4, 112.6, 115.7, 117.6], "iao_charge": 1.35, "iao_charge_in_the_clean_stack": 1.34}, {"atom": "O234", "bonds_angstrom": {"Al276": 1.736, "Al189": 1.79, "Al209": 1.81}, "bond_angles_degrees": [98.1, 125.3, 132.1], "iao_charge": -0.91, "iao_charge_in_the_clean_stack": -0.89}], "new_bonds_angstrom": {"Ga77–Si286": 2.2, "Al106–Si286": 2.24, "Ga107–Si286": 2.18, "Al108–Si286": 2.23, "Ga118–H287": 1.71}, "broken_bonds_angstrom": {"Al196–O234": 2.6}, "largest_move_of_a_host_atom_angstrom": {"within 5 Å": 0.29, "beyond": 0.24}, "localised_orbitals": [{"eV": 1.13, "spin": "both", "filling": 1.0, "share_on_the_near_atoms": 0.74, "largest_shares": {"H287": 0.2, "Si286": 0.09, "N103": 0.09, "N121": 0.07}}, {"eV": 2.01, "spin": "both", "filling": 1.0, "share_on_the_near_atoms": 0.73, "largest_shares": {"Si286": 0.31, "Ga77": 0.11, "Ga107": 0.11, "N122": 0.08}}, {"eV": 2.41, "spin": "both", "filling": 1.0, "share_on_the_near_atoms": 0.85, "largest_shares": {"Si286": 0.38, "Al108": 0.13, "Al106": 0.09, "N91": 0.06}}, {"eV": 2.83, "spin": "both", "filling": 1.0, "share_on_the_near_atoms": 0.82, "largest_shares": {"Si286": 0.25, "H287": 0.18, "Ga107": 0.06, "Al106": 0.05}}], "included_correction_for_periodic_images_eV": 0.48}], "hydrogen's_vibrations_in_r²SCAN": {"charge": "0", "harmonic_modes_of_its_H_with_all_other_atoms_held_per_cm": [641, 1092, 2163], "their_zero_point_energy_eV": {"H": 0.242, "D": 0.171}}, "higher_forms_with_the_passivant": {"charge +5": {"r²SCAN": [{"eV_higher": 0.6, "net_spin_moment_mu_B": 1, "new_bonds_angstrom": {"N32–Ga77": 2.13, "N61–Ga107": 2.04, "N95–Si286": 1.78, "N95–H287": 1.01, "N98–Si286": 1.75, "Al106–Ga107": 2.49, "Ga107–Al108": 2.73, "Ga107–Si286": 2.5, "N122–Si286": 1.74}, "broken_bonds_angstrom": {"Ga46–N61": 2.74, "Ga80–N95": 2.99, "N95–Ga107": 3.54, "N98–Ga107": 3.15, "Ga107–N122": 3.56}}, {"eV_higher": 0.65, "net_spin_moment_mu_B": 1, "new_bonds_angstrom": {"N32–Ga77": 2.07, "N61–Ga107": 2.0, "N95–Si286": 1.74, "N98–Si286": 1.78, "N98–H287": 1.02, "Al106–Ga107": 2.54, "Ga107–Al108": 2.68, "Ga107–Si286": 2.5, "N122–Si286": 1.77}, "broken_bonds_angstrom": {"Ga46–N61": 2.85, "N95–Ga107": 3.51, "N98–Ga107": 3.25, "N98–Ga110": 2.94, "Ga107–N122": 3.51}}]}, "charge +4": {"r²SCAN": [{"eV_higher": 0.16, "net_spin_moment_mu_B": 0, "new_bonds_angstrom": {"N61–Si286": 1.74, "Ga77–Ga107": 2.78, "N91–Si286": 1.74, "N103–Si286": 1.74, "Al106–Ga120": 2.46, "Al106–N130": 1.99, "Al106–N135": 1.86, "O180–Al199": 2.16, "Si286–H287": 1.47}, "broken_bonds_angstrom": {"Ga46–N61": 3.0, "Ga76–N91": 2.49, "N103–Al106": 2.8}}, {"eV_higher": 0.21, "net_spin_moment_mu_B": 0, "new_bonds_angstrom": {"N2–Al47": 1.93, "N32–Ga77": 2.2, "N38–H287": 1.03, "N62–Ga107": 2.09, "Ga77–Ga107": 2.48, "N95–Si286": 1.81, "N98–Si286": 1.8, "Al106–Ga107": 2.58, "Ga107–Al108": 2.53, "Ga107–Si286": 2.22, "N122–Si286": 1.77}, "broken_bonds_angstrom": {"N2–Al188": 2.89, "Ga23–N38": 2.57, "Al47–N62": 3.31, "N95–Ga107": 2.97, "N98–Ga107": 3.02, "Ga107–N122": 3.43}}, {"eV_higher": 0.26, "net_spin_moment_mu_B": 0, "new_bonds_angstrom": {"N32–Ga77": 2.26, "Ga77–Ga107": 2.6, "N95–Si286": 1.74, "N98–Si286": 1.74, "Al106–Ga107": 2.42, "Ga107–Al108": 2.51, "Ga107–Si286": 2.28, "N122–Si286": 1.82, "N122–H287": 1.02}, "broken_bonds_angstrom": {"N95–Ga107": 3.28, "N98–Ga107": 3.16, "Ga107–N122": 3.24, "N122–Ga137": 3.0}}, {"eV_higher": 0.4, "net_spin_moment_mu_B": 0, "new_bonds_angstrom": {"N32–Ga77": 2.19, "N61–Si286": 1.79, "N91–Si286": 1.81, "Al106–H287": 1.84, "Ga107–Si286": 2.43, "Si286–H287": 1.54}, "broken_bonds_angstrom": {"Ga46–N61": 2.96, "N91–Ga120": 2.48}}, {"eV_higher": 0.45, "net_spin_moment_mu_B": 0, "new_bonds_angstrom": {"N32–Ga77": 2.21, "Ga77–Ga107": 2.57, "N95–Si286": 1.74, "N98–Si286": 1.79, "N98–H287": 1.02, "Al106–Ga107": 2.43, "Ga107–Al108": 2.53, "Ga107–Si286": 2.31, "N122–Si286": 1.8}, "broken_bonds_angstrom": {"N95–Ga107": 3.34, "N98–Ga107": 3.24, "N98–Ga110": 2.95, "Ga107–N122": 3.26}}, {"eV_higher": 0.67, "net_spin_moment_mu_B": 0, "new_bonds_angstrom": {"N61–Si286": 1.83, "N91–Si286": 1.96, "N103–Si286": 1.96, "Al106–Al115": 2.54, "Al106–Ga120": 2.48, "Al106–N130": 2.18, "Al106–N135": 2.05, "Ga107–Si286": 2.67, "Al108–H287": 1.74, "Si286–H287": 1.63}, "broken_bonds_angstrom": {"Ga46–N61": 2.91}}, {"eV_higher": 0.73, "net_spin_moment_mu_B": 0, "new_bonds_angstrom": {"N32–Ga77": 2.21, "N61–Si286": 1.79, "N103–Si286": 1.86, "Al106–H287": 1.76, "Al108–Si286": 2.51, "Si286–H287": 1.54}, "broken_bonds_angstrom": {"Ga46–N61": 2.93}}, {"eV_higher": 1.3, "net_spin_moment_mu_B": 0, "new_bonds_angstrom": {"N32–Ga77": 2.12, "N63–Si286": 1.78, "N93–Si286": 1.88, "Al106–H287": 1.88, "Ga107–Si286": 2.74, "Al108–Si286": 2.33, "Si286–H287": 1.48}, "broken_bonds_angstrom": {"Ga48–N63": 2.93, "N93–Ga109": 2.74}}, {"eV_higher": 1.94, "net_spin_moment_mu_B": 0, "new_bonds_angstrom": {"N2–Al47": 2.01, "N32–Ga77": 2.11, "N62–Si286": 1.84, "N91–Si286": 1.86, "N98–H287": 1.02, "Ga107–Si286": 2.25, "Ga107–H287": 1.88}, "broken_bonds_angstrom": {"N2–Al188": 2.79, "Al47–N62": 3.44, "N91–Ga120": 3.07, "N98–Ga107": 2.87}}]}, "charge +3": {"r²SCAN": [{"eV_higher": 0.04, "net_spin_moment_mu_B": 1, "new_bonds_angstrom": {"Ga77–Ga107": 2.37, "N95–Si286": 1.79, "N98–Si286": 1.77, "Al106–Ga107": 2.38, "Ga107–Al108": 2.42, "Ga107–Si286": 2.22, "N122–Si286": 1.82, "N129–H287": 1.03}, "broken_bonds_angstrom": {"N95–Ga107": 3.17, "N98–Ga107": 3.15, "Ga107–N122": 3.2}}, {"eV_higher": 0.09, "net_spin_moment_mu_B": 1, "new_bonds_angstrom": {"N62–H287": 1.04, "Ga77–Ga107": 2.26, "N95–Si286": 1.79, "N98–Si286": 1.78, "Al106–Ga107": 2.48, "Ga107–Al108": 2.54, "Ga107–Si286": 2.22, "N122–Si286": 1.77}, "broken_bonds_angstrom": {"N95–Ga107": 3.08, "N98–Ga107": 3.02, "Ga107–N122": 3.29}}, {"eV_higher": 0.17, "net_spin_moment_mu_B": 1, "new_bonds_angstrom": {"Ga77–Ga107": 2.44, "N95–Si286": 1.76, "N98–Si286": 1.79, "N98–H287": 1.02, "Al106–Ga107": 2.36, "Ga107–Al108": 2.41, "Ga107–Si286": 2.23, "N122–Si286": 1.8}, "broken_bonds_angstrom": {"N95–Ga107": 3.24, "N98–Ga107": 3.22, "N98–Ga110": 2.95, "Ga107–N122": 3.17}}, {"eV_higher": 0.33, "net_spin_moment_mu_B": 1, "new_bonds_angstrom": {"Ga77–Ga107": 2.37, "N95–Si286": 1.78, "N98–Si286": 1.75, "Al106–Ga107": 2.38, "Ga107–Al108": 2.42, "Ga107–Si286": 2.22, "N122–Si286": 1.84, "N122–H287": 1.01, "Ga140–O160": 2.24}, "broken_bonds_angstrom": {"N95–Ga107": 3.19, "N98–Ga107": 3.19, "Ga107–N122": 3.14, "N122–Ga140": 3.0}}, {"eV_higher": 0.44, "net_spin_moment_mu_B": 1, "new_bonds_angstrom": {"Ga77–Si286": 2.36, "N91–Si286": 1.79, "Al106–H287": 1.88, "Ga107–Si286": 2.31, "Si286–H287": 1.54}, "broken_bonds_angstrom": {"N91–Ga120": 2.73}}, {"eV_higher": 0.67, "net_spin_moment_mu_B": 1, "new_bonds_angstrom": {"N32–Ga77": 2.13, "N61–Si286": 1.81, "Al106–Si286": 2.34, "Ga107–Si286": 2.46, "Al108–H287": 1.78, "Si286–H287": 1.5}, "broken_bonds_angstrom": {"Ga46–N61": 3.02}}, {"eV_higher": 0.71, "net_spin_moment_mu_B": 1, "new_bonds_angstrom": {"Ga77–Si286": 2.42, "N91–Si286": 1.83, "N103–Si286": 1.81, "Al106–Ga120": 2.47, "Al106–N130": 2.05, "Al106–N135": 1.91, "Si286–H287": 1.51}, "broken_bonds_angstrom": {"Ga76–N91": 2.37, "N103–Al106": 2.65}}, {"eV_higher": 0.8, "net_spin_moment_mu_B": 1, "new_bonds_angstrom": {"N32–Ga77": 2.12, "N61–Si286": 1.81, "Al106–H287": 1.78, "Ga107–Si286": 2.4, "Si286–H287": 1.51}, "broken_bonds_angstrom": {"Ga46–N61": 3.11}}, {"eV_higher": 0.92, "net_spin_moment_mu_B": 1, "new_bonds_angstrom": {"N32–Ga77": 2.11, "N63–Si286": 1.82, "Al106–H287": 1.82, "Ga107–Si286": 2.44, "Al108–Si286": 2.32, "Si286–H287": 1.49}, "broken_bonds_angstrom": {"Ga48–N63": 3.06}}, {"eV_higher": 1.65, "net_spin_moment_mu_B": 1, "new_bonds_angstrom": {"Ga77–Si286": 2.34, "N91–H287": 1.01, "Al106–Si286": 2.38, "Ga107–Si286": 2.4, "Al108–Si286": 2.4}, "broken_bonds_angstrom": {"Ga76–N91": 2.98}}]}, "charge +2": {"HSE06": [{"eV_higher": 0.46, "net_spin_moment_mu_B": 2, "new_bonds_angstrom": {"Ga77–Ga107": 2.35, "N95–Si286": 1.75, "N98–Si286": 1.82, "N98–H287": 1.01, "Al106–Ga107": 2.33, "Ga107–Al108": 2.34, "Ga107–Si286": 2.2, "N122–Si286": 1.81}, "broken_bonds_angstrom": {"N95–Ga107": 3.24, "N98–Ga107": 3.17, "N98–Ga110": 2.93, "Ga107–N122": 3.17}}], "r²SCAN": [{"eV_higher": 0.2, "net_spin_moment_mu_B": 0, "new_bonds_angstrom": {"Ga77–Si286": 2.27, "N91–Si286": 1.86, "Al106–H287": 1.85, "Ga107–Si286": 2.23, "Si286–H287": 1.54}, "broken_bonds_angstrom": {"N91–Ga120": 2.75}}, {"eV_higher": 0.35, "net_spin_moment_mu_B": 2, "new_bonds_angstrom": {"Ga77–Ga107": 2.33, "N95–Si286": 1.76, "N98–Si286": 1.82, "N98–H287": 1.02, "Al106–Ga107": 2.32, "Ga107–Al108": 2.33, "Ga107–Si286": 2.19, "N122–Si286": 1.81}, "broken_bonds_angstrom": {"N95–Ga107": 3.23, "N98–Ga107": 3.18, "N98–Ga110": 2.93, "Ga107–N122": 3.17}}, {"eV_higher": 0.39, "net_spin_moment_mu_B": 2, "new_bonds_angstrom": {"Ga77–Ga107": 2.31, "N95–Si286": 1.8, "N98–Si286": 1.79, "Al106–Ga107": 2.33, "Ga107–Al108": 2.31, "Ga107–Si286": 2.19, "N122–Si286": 1.83, "N129–H287": 1.03}, "broken_bonds_angstrom": {"N95–Ga107": 3.15, "N98–Ga107": 3.18, "Ga107–N122": 3.2}}, {"eV_higher": 0.48, "net_spin_moment_mu_B": 0, "new_bonds_angstrom": {"Ga77–Si286": 2.34, "N91–Si286": 1.84, "N98–Si286": 1.82, "Al106–H287": 1.72, "Ga107–Si286": 2.19, "Al108–H287": 1.73}, "broken_bonds_angstrom": {"N91–Ga120": 2.43, "N98–Ga107": 2.54}}, {"eV_higher": 0.58, "net_spin_moment_mu_B": 0, "new_bonds_angstrom": {"N32–Ga77": 2.33, "N61–Si286": 1.91, "Al106–Si286": 2.27, "Ga107–Si286": 2.34, "Al108–H287": 1.75, "Si286–H287": 1.49}, "broken_bonds_angstrom": {"Ga46–N61": 2.95}}, {"eV_higher": 0.67, "net_spin_moment_mu_B": 2, "new_bonds_angstrom": {"Ga77–Ga107": 2.31, "N95–Si286": 1.79, "N98–Si286": 1.77, "Al106–Ga107": 2.33, "Ga107–Al108": 2.31, "Ga107–Si286": 2.19, "N122–Si286": 1.85, "N122–H287": 1.01}, "broken_bonds_angstrom": {"N95–Ga107": 3.16, "N98–Ga107": 3.2, "Ga107–N122": 3.14, "N122–Ga140": 2.89}}, {"eV_higher": 0.71, "net_spin_moment_mu_B": 2, "new_bonds_angstrom": {"Ga77–Ga107": 2.32, "N95–Si286": 1.85, "N95–H287": 1.03, "N98–Si286": 1.77, "Al106–Ga107": 2.34, "Ga107–Al108": 2.32, "Ga107–Si286": 2.19, "Ga111–H287": 1.84, "N122–Si286": 1.8}, "broken_bonds_angstrom": {"N95–Ga107": 3.05, "N95–Ga111": 2.54, "N98–Ga107": 3.18, "Ga107–N122": 3.19}}, {"eV_higher": 0.76, "net_spin_moment_mu_B": 0, "new_bonds_angstrom": {"Ga77–Si286": 2.28, "N103–Si286": 1.93, "Al106–H287": 1.78, "Al108–Si286": 2.29, "Si286–H287": 1.52}, "broken_bonds_angstrom": {"N103–Al115": 2.59}}, {"eV_higher": 0.81, "net_spin_moment_mu_B": 0, "new_bonds_angstrom": {"N61–Si286": 1.92, "Al106–Si286": 2.28, "Ga107–H287": 1.8, "Al108–Si286": 2.38, "Si286–H287": 1.5}, "broken_bonds_angstrom": {"Ga46–N61": 2.91}}, {"eV_higher": 0.85, "net_spin_moment_mu_B": 2, "new_bonds_angstrom": {"Ga77–Si286": 2.35, "Al106–H287": 1.79, "Al108–Si286": 2.35, "Si286–H287": 1.49}}, {"eV_higher": 0.99, "net_spin_moment_mu_B": 0, "new_bonds_angstrom": {"Ga77–Si286": 2.33, "Al106–H287": 1.88, "Ga107–Si286": 2.29, "Si286–H287": 1.5}}, {"eV_higher": 1.11, "net_spin_moment_mu_B": 0, "new_bonds_angstrom": {"Ga77–Si286": 2.33, "Al106–H287": 1.78, "Al108–Si286": 2.32, "Si286–H287": 1.49}}, {"eV_higher": 1.19, "net_spin_moment_mu_B": 0, "new_bonds_angstrom": {"Ga77–Si286": 2.25, "N91–Si286": 1.98, "N98–H287": 1.03, "Al106–Si286": 2.29, "Ga107–Si286": 2.24, "Ga107–H287": 1.86, "Al108–Si286": 2.6}, "broken_bonds_angstrom": {"N91–Ga120": 2.73, "N98–Ga107": 2.7}}]}, "charge +1": {"HSE06": [{"eV_higher": 0.07, "net_spin_moment_mu_B": 1, "new_bonds_angstrom": {"Ga77–Si286": 2.26, "Al106–Si286": 2.28, "Al108–H287": 1.78, "Si286–H287": 1.5}}], "r²SCAN": [{"eV_higher": 0.09, "net_spin_moment_mu_B": 1, "new_bonds_angstrom": {"Ga77–Si286": 2.25, "Al106–Si286": 2.28, "Al108–H287": 1.77, "Si286–H287": 1.5}}, {"eV_higher": 0.17, "net_spin_moment_mu_B": 1, "new_bonds_angstrom": {"Ga77–Si286": 2.27, "Al106–H287": 1.79, "Al108–Si286": 2.28, "Si286–H287": 1.49}}, {"eV_higher": 0.25, "net_spin_moment_mu_B": 1, "new_bonds_angstrom": {"Al106–Si286": 2.28, "Ga107–Si286": 2.25, "Al108–H287": 1.73, "Si286–H287": 1.47}}, {"eV_higher": 0.32, "net_spin_moment_mu_B": 1, "new_bonds_angstrom": {"Ga77–Si286": 2.31, "Al106–H287": 1.78, "Ga107–Si286": 2.26, "Al108–Si286": 2.31, "Si286–H287": 1.47}}, {"eV_higher": 0.38, "net_spin_moment_mu_B": 1, "new_bonds_angstrom": {"N62–H287": 1.03, "Ga77–Ga107": 2.2, "N95–Si286": 1.8, "N98–Si286": 1.8, "Al106–Ga107": 2.31, "Ga107–Al108": 2.31, "Ga107–Si286": 2.16, "N122–Si286": 1.81}, "broken_bonds_angstrom": {"N62–Ga77": 2.52, "N95–Ga107": 3.13, "N98–Ga107": 3.14, "Ga107–N122": 3.19}}, {"eV_higher": 0.59, "net_spin_moment_mu_B": 1, "new_bonds_angstrom": {"Ga77–Si286": 2.24, "N98–H287": 1.04, "Al106–Si286": 2.31, "Ga107–Si286": 2.21, "Ga107–H287": 1.89, "Al108–Si286": 2.34}, "broken_bonds_angstrom": {"N98–Ga107": 2.6}}, {"eV_higher": 0.72, "net_spin_moment_mu_B": 1, "new_bonds_angstrom": {"Ga77–Si286": 2.29, "N91–H287": 1.09, "Al106–Si286": 2.29, "Al106–H287": 1.82, "Ga107–Si286": 2.28, "Al108–Si286": 2.27}}, {"eV_higher": 0.81, "net_spin_moment_mu_B": 1, "new_bonds_angstrom": {"Ga77–Ga107": 2.24, "N95–Si286": 1.77, "N98–Si286": 1.83, "N98–H287": 1.02, "Al106–Ga107": 2.26, "Ga107–Al108": 2.3, "Ga107–Si286": 2.17, "N122–Si286": 1.82}, "broken_bonds_angstrom": {"N95–Ga107": 3.25, "N98–Ga107": 3.17, "N98–Ga110": 2.91, "Ga107–N122": 3.18}}, {"eV_higher": 0.86, "net_spin_moment_mu_B": 1, "new_bonds_angstrom": {"Ga77–Ga107": 2.23, "N95–Si286": 1.8, "N98–Si286": 1.8, "Al106–Ga107": 2.27, "Ga107–Al108": 2.28, "Ga107–Si286": 2.16, "N122–Si286": 1.83, "N129–H287": 1.05, "Al147–H287": 1.9}, "broken_bonds_angstrom": {"N95–Ga107": 3.19, "N98–Ga107": 3.2, "Ga107–N122": 3.18}}, {"eV_higher": 0.97, "net_spin_moment_mu_B": 1, "new_bonds_angstrom": {"Ga77–Ga107": 2.32, "N95–Si286": 1.78, "N98–Si286": 1.78, "Al106–Ga107": 2.28, "Ga107–Al108": 2.29, "Ga107–Ga137": 2.81, "Ga107–Si286": 2.16, "N122–Si286": 1.8, "N122–H287": 1.03}, "broken_bonds_angstrom": {"N95–Ga107": 3.21, "N98–Ga107": 3.21, "Ga107–N122": 3.24, "N122–Ga137": 2.88}}, {"eV_higher": 1.22, "net_spin_moment_mu_B": 1, "new_bonds_angstrom": {"Ga77–Ga107": 2.23, "N95–Si286": 1.86, "N95–H287": 1.03, "N98–Si286": 1.78, "Al106–Ga107": 2.28, "Ga107–Al108": 2.29, "Ga107–Si286": 2.17, "Ga111–H287": 1.83, "N122–Si286": 1.81}, "broken_bonds_angstrom": {"N95–Ga107": 3.08, "N95–Ga111": 2.52, "N98–Ga107": 3.18, "Ga107–N122": 3.19}}]}, "charge 0": {"r²SCAN": [{"eV_higher": 0.03, "net_spin_moment_mu_B": 0, "new_bonds_angstrom": {"Ga77–Si286": 2.24, "Al106–Si286": 2.27, "Al108–H287": 1.77, "Si286–H287": 1.48}}, {"eV_higher": 0.15, "net_spin_moment_mu_B": 0, "new_bonds_angstrom": {"Ga77–Si286": 2.23, "Al106–H287": 1.79, "Al108–Si286": 2.25, "Si286–H287": 1.48}}, {"eV_higher": 0.27, "net_spin_moment_mu_B": 0, "new_bonds_angstrom": {"Al106–H287": 1.76, "Ga107–Si286": 2.21, "Al108–Si286": 2.25, "Si286–H287": 1.46}}, {"eV_higher": 0.74, "net_spin_moment_mu_B": 0, "new_bonds_angstrom": {"Ga77–Si286": 2.22, "N98–H287": 1.04, "Al106–Si286": 2.24, "Ga107–Si286": 2.17, "Ga107–H287": 1.9, "Al108–Si286": 2.27}, "broken_bonds_angstrom": {"N98–Ga107": 2.68}}, {"eV_higher": 0.91, "net_spin_moment_mu_B": 0, "new_bonds_angstrom": {"Ga77–Si286": 2.23, "N91–H287": 1.12, "Al106–Si286": 2.26, "Al106–H287": 1.79, "Ga107–Si286": 2.2, "Al108–Si286": 2.25}}, {"eV_higher": 1.15, "net_spin_moment_mu_B": 0, "new_bonds_angstrom": {"Ga77–Si286": 2.22, "N93–H287": 1.03, "Al106–Si286": 2.24, "Ga107–Si286": 2.21, "Al108–Si286": 2.22, "Ga109–H287": 1.94}}, {"eV_higher": 1.25, "net_spin_moment_mu_B": 0, "new_bonds_angstrom": {"Ga77–Si286": 2.22, "N103–H287": 1.04, "Al106–Si286": 2.22, "Ga107–Si286": 2.22, "Al108–Si286": 2.23, "Al115–H287": 1.89}}]}, "charge −1": {"HSE06": [{"eV_higher": 0.11, "net_spin_moment_mu_B": 1, "new_bonds_angstrom": {"Ga77–Si286": 2.25, "Al106–Si286": 2.25, "Ga107–Si286": 2.21, "Al108–Si286": 2.28, "Si286–H287": 1.75}}], "r²SCAN": [{"eV_higher": 0.13, "net_spin_moment_mu_B": 1, "new_bonds_angstrom": {"Ga77–Si286": 2.24, "Al106–Si286": 2.25, "Ga107–Si286": 2.21, "Al108–Si286": 2.28, "Si286–H287": 1.75}}]}, "charge −2": {"HSE06": [{"eV_higher": 0.07, "net_spin_moment_mu_B": 0, "new_bonds_angstrom": {"Ga76–H287": 1.75, "Ga77–Si286": 2.24, "Al83–H287": 1.73, "Al106–Si286": 2.24, "Ga107–Si286": 2.21, "Al108–Si286": 2.21}, "broken_bonds_angstrom": {"Al196–O234": 2.56}}], "r²SCAN": [{"eV_higher": 0.08, "net_spin_moment_mu_B": 0, "new_bonds_angstrom": {"Ga76–H287": 1.74, "Ga77–Si286": 2.23, "Al83–H287": 1.72, "Al106–Si286": 2.24, "Ga107–Si286": 2.2, "Al108–Si286": 2.21}, "broken_bonds_angstrom": {"Al196–O234": 2.55}}]}}, "charges_tried_and_not_held_with_the_passivant": {"HSE06": {"+6": "the charge or a change of bonds went elsewhere in the stack"}, "r²SCAN": {"+6": "the charge or a change of bonds went elsewhere in the stack"}}, "run_times": ["r²SCAN relaxation in our DFT code, 27 runs (285 to 286 atoms): 55 to 366 s each on 16 vCPUs (AMD EPYC, Intel Xeon).", "search of the defect's forms with the learned potential PET-MAD, 6 runs (285 to 286 atoms): 240 to 440 s each on 16 vCPUs (AMD EPYC, Intel Xeon).", "r²SCAN single point with a search for lower states in our DFT code, 4 runs (285 to 286 atoms): 111 to 347 s each on 16 vCPUs (AMD EPYC, Intel Xeon).", "r²SCAN rough single points on the proposed forms in our DFT code, 22 runs (285 to 286 atoms): 35 to 332 s each on 16 vCPUs (AMD EPYC, AMD EPYC 9755, Intel Xeon, Intel Xeon 6975P-C, Intel Xeon Platinum 8259CL).", "r²SCAN relaxation in our DFT code, 168 runs (285 to 286 atoms): 11 to 72 s each on one H100.", "relaxations with a learned potential, and not DFT, 35 runs (285 to 286 atoms): 5 to 27 s each on one shared H100.", "r²SCAN single point with a search for lower states in our DFT code, 23 runs (285 to 286 atoms): 12 to 39 s each on one H100.", "HSE06 relaxation in our DFT code, 5 runs (285 to 286 atoms): 204 to 664 s each on 16 vCPUs (AMD EPYC, Intel Xeon).", "HSE06 single point with a search for lower states in our DFT code (285 atoms): 36 s on one H200.", "HSE06 relaxation in our DFT code, 23 runs (285 to 286 atoms): 15 to 43 s each on one H100.", "HSE06 single point with a search for lower states in our DFT code, 15 runs (285 to 286 atoms): 36 to 136 s each on one H100.", "HISS single point with a search for lower states in our DFT code, 14 runs (285 to 286 atoms): 53 to 155 s each on one H100.", "HISS single point with a search for lower states in our DFT code (285 atoms): 59 s on one H200.", "TASK single point with a search for lower states in our DFT code, 14 runs (285 to 286 atoms): 13 to 37 s each on one H100.", "TASK single point with a search for lower states in our DFT code (285 atoms): 141 s on 16 vCPUs (AMD EPYC).", "r²SCAN displacements of hydrogen in our DFT code (286 atoms): 354 s on 16 vCPUs (Intel Xeon 6975P-C).", "HSE06 relaxation in our DFT code, 2 runs (286 atoms): 295 to 306 s each on 32 vCPUs (AMD EPYC).", "HSE06 single point with a search for lower states in our DFT code, 2 runs (286 atoms): 2,241 to 2,743 s each on 32 vCPUs (Intel Xeon)."]}